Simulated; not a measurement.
{"material": "amorphous Si₁₄S₅₆Te₃₀", "family": "infrared chalcogenide glasses", "design": {"base": "S", "second": "Te", "second_percent": 30, "third": "Si", "third_percent": 14, "fourth": null, "fourth_percent": 0}, "nominal_atomic_percent": {"S": 56.0, "Si": 14.0, "Te": 30.0}, "method": "One cell of this glass, which learned potentials quenched from the melt and DFT then relaxed. One cell's values scatter about the glass's. The melts were cooled under a load, which was chosen to bring six trial glasses near their measured densities. So fast a quench leaves more disorder than a real glass has, and the composition may really crystallise or unmix. The cells were relaxed in r²SCAN+rVV10 at one k-point, without spin, first by VASP and then more tightly by our DFT code, which moved this cell's atoms by up to 0.34 Å. The density, the neighbours, the spectrum and HSE06's levels are our DFT code's, of the cells as it left them. The moduli, the formation energy and any dielectric constant are VASP's, of the cells as VASP had left them. A cell counts as relaxed if no force is over 0.15 eV/Å. A learned potential proposes how the ions follow a strain or a field, and directions in which it slides are pinned. That can leave one cell's modulus a fifth too high. The moduli are Voigt's averages, an upper bound. Neighbours are counted within 0.4 Å of the sum of their covalent radii but not across four-membered rings, and their means are over the atoms. The mean bond length averages each kind of bond's median. The formation energy is from the elements' crystals and molecules, whose runs had their own cutoff and k-meshes, with no correction. The electrons' responses are plain r²SCAN's. The spectrum is our DFT code's, of independent electrons on a 2×2×2 mesh, with the empty bands raised by HSE06's shift. Tauc's line is fitted where α is 100,000 to 400,000 per cm. The index is at 1550 nm, from that spectrum alone. The index leaves out the defects' absorption, below the Tauc gap or under 0.25 eV in r²SCAN. From that cut up to the foot of the range of Tauc's fit, or to 0.2 eV above the cut if that is higher, ε₂ is capped by a curve of Tauc's form, (1 − cut/E)², which is scaled to meet the spectrum there, so that ε₂ falls to zero with no step. That shape is a choice. The cut, and the share of ε₂ that the cap keeps, are the whole glass's. A nearly gapless cell's index can be a fifth from the others'. In plain r²SCAN this cell's gap is 0.30 eV at Γ, but 0.01 eV on the spectrum's mesh, so a gap at Γ overstates its band gap.", "check_against_measurements": {"summary": "Against measurements on chalcogenide films and glasses, this method's mean error, and its root-mean-square error in a change, were: density 3% low and 4% (32 cases, and 1 with no value); Young's modulus 14% low and 20% (32 cases); index 7% high and 11% (18 cases); dielectric constant κ 4% high and 24% (8 cases, and 2 with no value); Tauc gap 22% low and 29% (27 cases). Over amorphous materials of all sorts, they were 1% high and 2% for 50 bond lengths, and 1% high and 13% for 53 coordination numbers. Between like materials the Tauc gap did no better than predicting no change. There were too few cases to judge dielectric constant κ. No formation energy or thermal conductivity was compared. The check didn't have the cap on the spectrum, or our DFT code's relaxation, spectra and levels, so the errors with those are untested.", "properties": {"density": {"bar": "met", "least_change_taken_as_resolved": "10%"}, "Young's modulus": {"bar": "missed, with an error in a change of 20%, against a bar of 13% and 44% for predicting no change", "least_change_taken_as_resolved": "22%"}, "refractive index": {"bar": "missed, with an error in a change of 11%, against a bar of 3.5% and 22% for predicting no change", "least_change_taken_as_resolved": "13%"}, "mean bond length": {"bar": "missed, with an error in a change of 2.7% among films, against a bar of 2% and 22% for predicting no change", "least_change_taken_as_resolved": "4%"}, "mean coordination number": {"bar": "missed, with an error in a change of 13% (15% among films), against a bar of 10% and 69% for predicting no change", "least_change_taken_as_resolved": "17%"}}, "failed": {"Tauc gap, between like materials": "an error in a change of 29%, against a bar of 9% and 24% for predicting no change"}}, "atoms_in_the_cell": {"S": 56, "Si": 14, "Te": 30}, "density_g_per_cm3": 3.401, "youngs_modulus_gpa": null, "mean_coordination": 2.42, "mean_bond_length_angstrom": 2.357, "formation_energy_ev_per_atom": -0.196, "refractive_index": 2.775, "bulk_modulus_gpa": null, "shear_modulus_gpa": null, "hse06_gap_between_levels_at_gamma_ev": 0.419, "failures": ["It gave no response to a field. As VASP had left it, its gap in r²SCAN is under 0.25 eV, which is too narrow for a finite field."], "structure_from_the_learned_potential": {"cubic_cell_side_angstrom": 14.307, "positions_angstrom": {"S": [[5.801, 4.385, 5.186], [10.553, 13.266, 2.385], [7.427, 6.154, 13.563], [12.53, 10.983, 0.839], [8.889, 10.714, 4.693], [7.521, 4.079, 13.747], [3.5, 9.89, 6.946], [13.307, 1.045, 0.636], [9.322, 6.779, 13.236], [11.162, 2.248, 11.086], [10.781, 3.407, 6.887], [13.314, 5.432, 5.848], [3.141, 0.528, 14.299], [10.284, 9.738, 7.605], [0.282, 12.791, 13.328], [1.212, 11.063, 13.619], [9.75, 1.138, 12.1], [3.477, 5.831, 2.738], [0.414, 3.236, 12.571], [1.841, 1.816, 2.812], [7.455, 14.284, 3.909], [2.353, 13.093, 6.502], [8.151, 7.346, 5.745], [10.784, 14.241, 5.894], [2.694, 0.988, 11.137], [9.373, 11.863, 11.127], [13.707, 1.984, 6.731], [3.792, 11.986, 9.62], [3.975, 13.35, 3.298], [14.153, 4.368, 1.619], [5.275, 2.269, 2.104], [10.744, 5.01, 2.997], [14.253, 9.953, 0.739], [11.459, 6.967, 8.057], [5.973, 1.386, 12.798], [11.556, 3.844, 14.087], [11.369, 8.064, 4.641], [13.539, 13.192, 3.969], [5.588, 12.782, 6.546], [4.743, 2.689, 8.474], [7.502, 3.436, 10.208], [8.77, 2.07, 1.824], [12.01, 1.991, 3.722], [8.977, 8.121, 2.462], [5.283, 9.35, 3.079], [13.481, 4.325, 9.216], [4.224, 1.55, 5.338], [3.444, 8.439, 0.006], [11.203, 10.423, 13.712], [4.715, 4.498, 11.588], [5.628, 6.059, 8.584], [8.974, 10.996, 6.801], [7.813, 13.381, 0.46], [12.191, 7.227, 1.142], [7.573, 3.485, 4.626], [1.82, 0.739, 9.363]], "Si": [[13.588, 3.074, 14.261], [7.104, 1.973, 3.174], [5.593, 4.247, 9.652], [11.756, 1.829, 5.846], [10.842, 7.121, 2.776], [8.684, 14.276, 2.147], [9.278, 8.619, 4.526], [12.153, 5.081, 1.391], [3.806, 1.209, 3.257], [6.434, 3.304, 12.079], [11.672, 14.209, 3.926], [3.859, 11.937, 7.517], [4.047, 13.748, 5.411], [12.856, 3.878, 7.269]], "Te": [[5.92, 10.632, 11.88], [4.25, 12.628, 13.271], [4.908, 14.161, 11.001], [1.788, 7.702, 3.778], [6.744, 9.56, 8.68], [7.407, 9.693, 14.022], [0.628, 9.912, 5.402], [5.617, 8.896, 6.192], [5.473, 7.876, 10.463], [13.383, 9.843, 9.956], [3.013, 5.753, 6.835], [0.111, 7.41, 12.576], [0.512, 12.26, 9.447], [5.625, 6.282, 3.631], [3.195, 9.732, 2.103], [13.36, 1.239, 11.045], [11.727, 12.086, 11.79], [12.627, 10.902, 4.357], [1.835, 6.723, 10.587], [12.372, 13.548, 9.178], [1.173, 4.9, 4.935], [1.15, 14.218, 1.13], [9.026, 7.58, 8.36], [9.786, 8.166, 11.192], [1.977, 6.529, 0.138], [8.804, 14.075, 10.36], [11.763, 5.954, 10.214], [2.438, 3.466, 8.429], [0.644, 8.09, 8.482], [6.697, 11.457, 1.631]]}}, "structure_relaxed_by_dft": {"cubic_cell_side_angstrom": 14.322, "positions_angstrom": {"S": [[5.822, 4.383, 5.251], [10.596, 13.27, 2.439], [7.657, 6.146, 13.287], [12.22, 10.697, 0.699], [8.771, 10.671, 4.686], [7.502, 4.183, 13.825], [3.367, 9.966, 7.041], [13.401, 1.102, 0.729], [9.511, 6.105, 12.231], [10.988, 2.358, 11.128], [10.867, 3.358, 6.9], [13.451, 5.456, 5.944], [3.397, 0.414, 0.207], [10.187, 9.662, 7.616], [0.352, 12.99, 13.49], [0.941, 11.067, 13.699], [9.674, 1.229, 12.235], [3.611, 5.712, 2.509], [0.349, 3.344, 12.607], [1.991, 1.994, 2.661], [7.495, 14.26, 3.976], [2.217, 13.181, 6.539], [7.92, 7.376, 5.757], [10.896, 14.2, 5.959], [2.661, 1.08, 11.35], [9.483, 11.89, 11.626], [13.816, 1.977, 6.826], [3.608, 12.082, 9.703], [3.944, 13.43, 3.385], [14.193, 4.461, 1.663], [5.404, 2.297, 2.214], [10.794, 4.957, 3.137], [14.216, 10.258, 0.991], [11.209, 6.706, 7.903], [6.062, 1.387, 12.833], [11.553, 3.771, 14.245], [11.215, 8.051, 4.689], [13.577, 13.095, 3.963], [5.452, 12.857, 6.668], [4.803, 2.742, 8.533], [7.515, 3.578, 10.309], [8.862, 2.069, 1.946], [12.172, 1.927, 3.794], [8.86, 7.982, 2.471], [5.227, 9.439, 2.979], [13.509, 4.27, 9.293], [4.143, 1.62, 5.409], [3.616, 8.423, 14.048], [11.634, 9.817, 13.288], [4.656, 4.448, 11.658], [5.556, 6.153, 8.692], [8.905, 10.944, 6.791], [7.869, 13.406, 0.51], [12.089, 7.193, 1.184], [7.607, 3.446, 4.803], [1.661, 0.716, 9.66]], "Si": [[13.627, 3.131, 0.045], [7.207, 1.959, 3.301], [5.589, 4.336, 9.73], [11.871, 1.766, 5.903], [10.766, 7.06, 2.831], [8.719, 14.279, 2.204], [9.111, 8.553, 4.524], [12.157, 5.058, 1.489], [3.867, 1.273, 3.308], [6.418, 3.342, 12.139], [11.744, 14.176, 3.972], [3.697, 12.022, 7.59], [3.943, 13.833, 5.494], [12.918, 3.857, 7.295]], "Te": [[6.153, 10.652, 11.979], [4.306, 12.703, 13.499], [4.852, 14.229, 11.115], [1.913, 7.346, 3.444], [6.656, 9.66, 8.731], [7.587, 9.708, 14.144], [0.534, 9.64, 5.075], [5.508, 8.984, 6.317], [5.511, 8.09, 10.713], [13.311, 9.946, 9.488], [3.11, 5.808, 6.816], [0.166, 7.98, 11.982], [0.653, 12.507, 9.62], [5.656, 6.205, 3.637], [3.169, 9.585, 1.898], [13.198, 1.362, 11.142], [11.958, 11.865, 11.698], [12.579, 10.854, 4.314], [1.923, 7.074, 10.143], [12.36, 13.588, 9.312], [1.246, 4.764, 4.999], [1.223, 14.259, 1.222], [8.857, 7.572, 8.456], [9.688, 8.228, 11.179], [2.004, 6.698, 13.757], [8.856, 13.939, 10.62], [12.088, 6.164, 10.061], [2.568, 3.644, 8.471], [0.467, 8.103, 7.996], [6.687, 11.466, 1.693]]}}, "structure_as_vasp_had_left_it": {"cubic_cell_side_angstrom": 14.286, "positions_angstrom": {"S": [[5.825, 4.388, 5.239], [10.579, 13.265, 2.418], [7.622, 6.129, 13.25], [12.148, 10.681, 0.71], [8.769, 10.668, 4.687], [7.484, 4.167, 13.77], [3.388, 9.959, 6.974], [13.333, 1.048, 0.717], [9.461, 6.09, 12.18], [10.971, 2.361, 11.077], [10.814, 3.41, 6.87], [13.41, 5.526, 5.987], [3.382, 0.397, 0.213], [10.184, 9.661, 7.599], [0.368, 12.915, 13.408], [0.881, 10.974, 13.628], [9.647, 1.238, 12.152], [3.561, 5.718, 2.576], [0.325, 3.27, 12.56], [1.949, 1.955, 2.657], [7.466, 14.227, 3.933], [2.225, 13.17, 6.545], [7.948, 7.356, 5.734], [10.832, 14.221, 5.923], [2.698, 1.116, 11.367], [9.392, 11.887, 11.543], [13.754, 2.024, 6.8], [3.594, 12.022, 9.686], [3.935, 13.387, 3.383], [14.14, 4.414, 1.636], [5.367, 2.301, 2.187], [10.77, 4.959, 3.125], [14.147, 10.227, 0.98], [11.197, 6.728, 7.903], [6.072, 1.355, 12.802], [11.496, 3.734, 14.195], [11.23, 8.058, 4.648], [13.544, 13.108, 3.968], [5.456, 12.856, 6.67], [4.78, 2.662, 8.511], [7.486, 3.538, 10.256], [8.825, 2.081, 1.912], [12.137, 1.968, 3.768], [8.851, 7.988, 2.461], [5.229, 9.444, 2.989], [13.449, 4.28, 9.297], [4.14, 1.632, 5.374], [3.643, 8.346, 14.058], [11.552, 9.834, 13.265], [4.637, 4.405, 11.615], [5.531, 6.092, 8.641], [8.91, 10.945, 6.786], [7.876, 13.363, 0.478], [12.051, 7.161, 1.134], [7.588, 3.438, 4.774], [1.682, 0.881, 9.673]], "Si": [[13.558, 3.072, 0.037], [7.171, 1.961, 3.265], [5.556, 4.276, 9.687], [11.814, 1.82, 5.874], [10.753, 7.057, 2.803], [8.701, 14.257, 2.169], [9.124, 8.555, 4.51], [12.112, 5.032, 1.462], [3.84, 1.264, 3.284], [6.401, 3.304, 12.096], [11.71, 14.183, 3.952], [3.705, 12.005, 7.584], [3.945, 13.812, 5.486], [12.862, 3.901, 7.291]], "Te": [[6.096, 10.599, 11.948], [4.271, 12.639, 13.5], [4.826, 14.162, 11.09], [1.873, 7.451, 3.513], [6.638, 9.647, 8.701], [7.584, 9.668, 14.091], [0.551, 9.708, 5.127], [5.527, 8.965, 6.265], [5.482, 8.046, 10.671], [13.397, 9.865, 9.603], [3.152, 5.793, 6.85], [0.263, 7.664, 12.091], [0.528, 12.382, 9.526], [5.649, 6.195, 3.604], [3.191, 9.631, 1.869], [13.194, 1.35, 11.078], [11.861, 11.879, 11.675], [12.54, 10.862, 4.273], [1.98, 6.865, 10.16], [12.248, 13.546, 9.235], [1.237, 4.857, 5.0], [1.205, 14.183, 1.207], [8.843, 7.57, 8.434], [9.648, 8.232, 11.163], [2.096, 6.547, 13.922], [8.815, 13.938, 10.511], [12.054, 6.194, 10.078], [2.515, 3.475, 8.38], [0.619, 8.082, 8.042], [6.725, 11.427, 1.7]]}}, "notes_on_the_results": {"why_null": "Values of youngs_modulus_gpa, bulk_modulus_gpa and shear_modulus_gpa that aren't known to be sound are left out."}, "run_times": ["melt and quench on a learned NEP in LAMMPS, and an anneal on PET-MAD-S 1.6, 6 runs (100 atoms): 1,038 to 1,184 s each on 4 vCPUs (AMD EPYC).", "r²SCAN+rVV10 relaxation in our DFT code, 6 runs (100 atoms): 71 to 417 s each on 8 vCPUs (AMD EPYC, Intel Xeon).", "r²SCAN optical spectrum and HSE06 levels in our DFT code, 6 runs (100 atoms): 78 to 183 s each on 16 vCPUs (AMD EPYC)."]}